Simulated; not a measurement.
{"reaction": "Cu(acac)(SMe2) → Cu(acac) + Me2S", "what": "Loss of SMe2 from (acetylacetonato)(dimethyl sulfide)copper as a neutral molecule, in the gas", "ligands": {"acac": "acetylacetonato", "SMe2": "dimethyl sulfide"}, "about": "Each species is calculated as one uncharged molecule in vacuum, in its lowest form found, whatever its form in a real solid, liquid or vapour. Molecules are chosen to fill series, and some have never been made.", "series": ["Loss of L from Cu(acac)L as a neutral molecule, in the gas", "Loss of SMe2 from Cu(SMe2)Z as a neutral molecule, in the gas"], "method": {"program": "The DFT code, in Gaussian basis sets, with all electrons and scalar relativity (X2C).", "structures": "Shapes, conformers and spins were searched with the learned potential OrbMol-v2. The lowest few of each spin were then relaxed in PBE0-D3(BJ), which also gave the harmonic vibrations. That used x2c-TZVPPall on C and H, and the energies' basis on other atoms.", "energies": "Single points on those structures, each with a search for lower electronic states, in x2c-TZVPPall (quadruple zeta from K on) with added diffuse functions, and with no counterpoise correction. Open shells are unrestricted, and so is a singlet where that lowers it. Each species has the spin that is lowest in ωB97M-V, which is the main method. ωB97M(2) is a double hybrid. Its second-order term can fail badly for a partly filled d shell, above all in the first row.", "CCSD(T)": "On restricted Hartree–Fock orbitals, in x2c-TZVPPall, plus MP2's change on going to x2c-QZVPPall with added diffuse functions. Hf to Hg instead have cc-pwCVTZ-PP and cc-pwCVQZ-PP, with core potentials. The valence is correlated, with any shells just under it, and the rest is frozen. It isn't extrapolated to a complete basis.", "thermal_terms": "An ideal gas at 1 bar, of rigid rotors with PBE0-D3(BJ)'s unscaled harmonic vibrations. The entropy of modes under about 100 cm⁻¹ is damped by Grimme's formula. Only one conformer counts, so entropies and free energies of floppy molecules are rough. All the methods share these terms, and the spin–orbit shift.", "charges_and_bond_orders": "Intrinsic charges and spin populations come from the DFT code's own form of intrinsic atomic orbitals, and bond orders are Wiberg–Mayer indices in similar orbitals.", "spin_orbit_coupling": "Only degenerate radicals' first-order lowering is counted, from their PBE0 orbitals, or for a free atom from the DFT code's built-in PBE atom."}, "check_against_measurements": "On 25 measured binding enthalpies of neutral ligands (mostly CO on transition metals, and amines and ethers on group 13), ωB97M-V is off by a mean of 13 kJ/mol (12%), and misses the marks that were set beforehand. Its changes between like molecules are 52% off, and 23 of the 27 clear ones have the right sign. The other methods' mean errors are PBE0-D3(BJ) 14% (a miss), r²SCAN-D4 17% (a miss), ωB97M(2) 27% (a miss), CCSD(T) 9.9% on 18. CCSD(T)'s leaves out 2 cases with a free Cu atom or opposed spins, withheld by a rule made after this check showed that such values can be far off.", "check_of_the_search": "Of 139 random reactions that were searched again, with 2.5 times the effort and other random starts, 0 of 263 species and 2 of 32 saddles came out over 4 kJ/mol lower. The largest fall in a barrier was 41 kJ/mol (13%). The reaction enthalpies moved by a mean of 0.1 kJ/mol (0.04%). That leaves out 1 whose repeat hadn't ended.", "products_less_reactants": {"enthalpy_at_298_K_kJ_per_mol": {"ωB97M-V": 120.0, "PBE0-D3(BJ)": 130.4, "r²SCAN-D4": 150.5, "ωB97M(2)": 137.3, "CCSD(T)": 125.8}, "agreement": "The 5 values agree on its sign. They span 30 kJ/mol, or 25% of ωB97M-V's.", "its_parts_kJ_per_mol": {"ωB97M-V electronic energy": 126.0, "spin–orbit shift": 0.0, "PBE0-D3(BJ) zero-point energy": -4.2, "heating to 298 K": -1.8}, "PBE0-D3(BJ)_entropy_at_298_K_J_per_mol_K": 150, "ωB97M-V_Gibbs_energy_at_1_bar_kJ_per_mol": {"298 K": 75, "500 K": 43, "700 K": 10}, "D3(BJ)_dispersion's_part_of_PBE0's_value_kJ_per_mol": 11.2}, "the_broken_bond_in_PBE0-D3(BJ)": {"ligand": "SMe2", "distances_Å": {"Cu–S": 2.12}, "bond_order": 0.42, "relaxed_force_constant_N_per_m": 145, "ligand's_intrinsic_charge_e": 0.14, "ligand's_Bader_charge_e": 0.12, "electronic_energy_to_part_the_unrelaxed_fragments_kJ_per_mol": 154, "their_relaxation_afterwards_kJ_per_mol": {"the rest": -17, "the ligand": 0}}, "ceilings_on_the_rate": {"method": "A rough ceiling, as no path was searched: the equilibrium constant, times the rate at which the two products would rejoin if every collision of hard spheres 5 Å across did so, and at most kT/h. A barrier to rejoining, a change of spin or the need to line up makes the real rate lower, perhaps by powers of ten. It's the forward rate alone, in the high-pressure limit, so a small molecule at a reactor's pressure can be far slower, and a surface far faster. The rates aren't checked against measurements, and an error of 10 kJ/mol changes one 8-fold at 300 °C. The methods share their entropies, whose error can be tenfold too, and isn't in the spread.", "200 °C": {"log10_of_the_rate_per_s": {"ωB97M-V": 4.6, "PBE0-D3(BJ)": 3.4, "r²SCAN-D4": 1.2, "ωB97M(2)": 2.7, "CCSD(T)": 3.9}, "spread_across_methods_in_powers_of_ten": 3.4, "in_ωB97M-V": {"set_by": "the products' parting", "ΔH_kJ_per_mol": 117, "log10_of_the_prefactor_of_exp(−ΔH/RT)_per_s": 17.5}}, "300 °C": {"log10_of_the_rate_per_s": {"ωB97M-V": 6.9, "PBE0-D3(BJ)": 6.0, "r²SCAN-D4": 4.1, "ωB97M(2)": 5.3, "CCSD(T)": 6.4}, "spread_across_methods_in_powers_of_ten": 2.8, "in_ωB97M-V": {"set_by": "the products' parting", "ΔH_kJ_per_mol": 116, "log10_of_the_prefactor_of_exp(−ΔH/RT)_per_s": 17.4}}, "400 °C": {"log10_of_the_rate_per_s": {"ωB97M-V": 8.5, "PBE0-D3(BJ)": 7.7, "r²SCAN-D4": 6.2, "ωB97M(2)": 7.2, "CCSD(T)": 8.1}, "spread_across_methods_in_powers_of_ten": 2.4, "in_ωB97M-V": {"set_by": "the products' parting", "ΔH_kJ_per_mol": 114, "log10_of_the_prefactor_of_exp(−ΔH/RT)_per_s": 17.4}}}, "species": [{"species": "Cu(acac)(SMe2)", "name": "(acetylacetonato)(dimethyl sulfide)copper", "formula": "C7H13CuO2S", "spin": "singlet", "starts_relaxed": {"by the learned potential": 48, "by DFT, until clearly higher": 4}, "in_PBE0-D3(BJ)": {"bonds_to_the_centre": [{"ligand": "acac", "count": 1, "binds": "by 2 of its 2 possible donor atoms", "distances_Å": {"Cu–O": [1.948, 1.953]}, "sum_of_those_bonds'_orders": 0.43, "ligand's_intrinsic_charge_e": -0.78}, {"ligand": "SMe2", "count": 1, "distances_Å": {"Cu–S": 2.12}, "bond_order": 0.42, "relaxed_force_constant_N_per_m": 145, "ligand's_intrinsic_charge_e": 0.14}], "angles_degrees": {"O–Cu–O": [97], "O–Cu–S": [131, 133]}, "centre's_charge_e": {"intrinsic": 0.64, "Bader": 0.64}, "dipole_moment_D": 3.21, "highest_filled_level_eV": -5.54, "orbital_gap_eV": 5.01, "zero_point_energy_kJ_per_mol": 498.5, "entropy_at_298_K_J_per_mol_K": 522, "strongest_harmonic_infrared_bands_[cm⁻¹,km/mol]": [[1452, 173], [1515, 229], [1568, 407], [1655, 588], [3058, 61]], "atoms_Å": "Cu 0.000 0.000 0.000; C 3.243 -2.657 -0.438; C 2.253 -1.561 -0.726; O 1.386 -1.366 0.170; C 2.367 -0.860 -1.935; C 1.539 0.183 -2.370; C 1.824 0.812 -3.707; O 0.554 0.665 -1.745; H 3.761 -2.434 0.497; H 2.702 -3.594 -0.289; H 3.974 -2.786 -1.234; H 3.171 -1.154 -2.595; H 1.997 1.881 -3.569; H 0.942 0.710 -4.343; H 2.682 0.368 -4.208; C -1.804 2.330 1.259; S -1.572 0.544 1.315; C -0.996 0.370 3.013; H -2.573 2.623 1.973; H -2.129 2.575 0.249; H -0.870 2.848 1.471; H -1.778 0.690 3.702; H -0.782 -0.686 3.167; H -0.087 0.947 3.175"}}, {"species": "Cu(acac)", "name": "(acetylacetonato)copper", "formula": "C5H7CuO2", "spin": "singlet", "spins_tried": ["singlet", "triplet"], "starts_relaxed": {"by the learned potential": 30, "by DFT, until clearly higher": 2}, "in_PBE0-D3(BJ)": {"bonds_to_the_centre": [{"ligand": "acac", "count": 1, "binds": "by 2 of its 2 possible donor atoms", "distances_Å": {"Cu–O": [1.877, 1.877]}, "sum_of_those_bonds'_orders": 0.59, "ligand's_intrinsic_charge_e": -0.72}], "angles_degrees": {"O–Cu–O": [115]}, "centre's_charge_e": {"intrinsic": 0.71, "Bader": 0.69}, "dipole_moment_D": 0.89, "highest_filled_level_eV": -5.9, "orbital_gap_eV": 4.65, "zero_point_energy_kJ_per_mol": 295.5, "entropy_at_298_K_J_per_mol_K": 389, "strongest_harmonic_infrared_bands_[cm⁻¹,km/mol]": [[1438, 440], [1470, 78], [1496, 187], [1552, 335], [1607, 384]], "atoms_Å": "Cu 0.000 0.000 0.000; C -3.545 -0.303 1.868; C -2.378 0.107 1.014; O -1.358 -0.647 1.123; C -2.526 1.251 0.203; C -1.638 1.881 -0.692; C -2.121 3.107 -1.413; O -0.445 1.539 -0.979; H -4.401 0.359 1.760; H -3.230 -0.323 2.913; H -3.837 -1.321 1.603; H -3.492 1.729 0.281; H -1.451 3.939 -1.186; H -3.139 3.381 -1.148; H -2.060 2.933 -2.489"}}, {"species": "Me2S", "name": "dimethyl sulfide", "formula": "C2H6S", "smiles": "CSC", "spin": "singlet"}], "run_times": ["search over shapes, conformers and spins, with the learned potential OrbMol-v2, 3 runs (9 to 24 atoms): 14 to 123 s each on 4 vCPUs (AMD EPYC).", "PBE0-D3(BJ) relaxations and vibrations, in the DFT code (24 atoms): 401 s on 16 vCPUs (AMD EPYC).", "single points in four functionals, with PBE0's charges and bond orders, in the DFT code (24 atoms): 118 s on 16 vCPUs (AMD EPYC).", "PBE0-D3(BJ) relaxations and vibrations, in the DFT code (15 atoms): 197 s on 8 vCPUs (AMD EPYC).", "single points in four functionals, with PBE0's charges and bond orders, in the DFT code (15 atoms): 237 s on 8 vCPUs (AMD EPYC).", "PBE0-D3(BJ) relaxations and vibrations, in the DFT code (9 atoms): 12 s on 4 vCPUs (AMD EPYC).", "single points in four functionals, with PBE0's charges and bond orders, in the DFT code (9 atoms): 29 s on 4 vCPUs (AMD EPYC).", "CCSD(T) in a triple-zeta basis, and MP2 in a quadruple-zeta one, in the DFT code (24 atoms): 36 s on one H200.", "CCSD(T) in a triple-zeta basis, and MP2 in a quadruple-zeta one, in the DFT code (15 atoms): 225 s on 16 vCPUs (AMD EPYC).", "CCSD(T) in a triple-zeta basis, and MP2 in a quadruple-zeta one, in the DFT code (9 atoms): 10 s on 8 vCPUs (AMD EPYC).", "PBE0-D3(BJ) single points of the two unrelaxed fragments, in the DFT code (15 atoms): 34 s on 8 vCPUs (AMD EPYC)."]}